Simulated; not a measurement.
{"material": "amorphous Si₈₀Zn₂₀ oxide", "family": "silicate glasses and oxynitrides", "design": {"base": "Si", "second": "Zn", "second_percent": 20, "third": null, "third_percent": 0, "fourth": null, "fourth_percent": 0, "nitrogen": 0}, "nominal_atomic_percent": {"O": 64.29, "Si": 28.57, "Zn": 7.14}, "method": "One cell of this glass, which learned potentials quenched from the melt and DFT then relaxed. One cell's values scatter about the glass's. Springs kept the hot anions from pairing. So fast a quench leaves more disorder than a real glass has, and the composition may really crystallise or unmix. VASP then calculated the cells in r²SCAN+rVV10 at one k-point, without spin. A cell counts as relaxed if no force is over 0.15 eV/Å. A learned potential proposes how the ions follow a strain or a field, and directions in which it slides are pinned. That can leave one cell's modulus a fifth too high. The moduli are Voigt's averages, an upper bound. Neighbours are counted within 1.32 times the cation's usual distance to its three nearest anions, and their means are over the cations. The mean bond length averages each kind of bond's median. The formation energy is from the elements' crystals and molecules, whose runs had their own cutoff and k-meshes, with no correction. The electrons' responses are plain r²SCAN's. The spectrum is of independent electrons on a finer mesh, with the empty bands raised by HSE06's shift. Tauc's line is fitted where α is 30,000 to 200,000 per cm, and no gap is given where it ends well below the cells' lowest transitions. The index is at 633 nm, from ε∞ in a finite field, with that spectrum's dispersion.", "check_against_measurements": {"summary": "Against measurements on dense films and bulk glasses of oxides and oxynitrides, this method's mean error, and its root-mean-square error in a change, were: density 1% low and 5% (45 cases); Young's modulus 18% low and 21% (29 cases); index 1% high and 3% (34 cases); dielectric constant κ 3% low and 37% (76 cases); Tauc gap 13% low and 23% (31 cases, and 1 with no value). Over amorphous materials of all sorts, they were 1% high and 2% for 50 bond lengths, and 1% high and 13% for 53 coordination numbers. No formation energy or thermal conductivity was compared.", "properties": {"density": {"bar": "met", "least_change_taken_as_resolved": "12%"}, "Young's modulus": {"bar": "missed, with an error in a change of 21% (23% among films), against a bar of 11% and 64% for predicting no change", "least_change_taken_as_resolved": "26%"}, "refractive index": {"bar": "missed, with an error in a change of 4.1% among films, against a bar of 3.5% and 19% for predicting no change", "least_change_taken_as_resolved": "7%"}, "dielectric constant κ": {"bar": "missed, with an error in a change of 37% (45% among films), against a bar of 15% and 90% for predicting no change", "least_change_taken_as_resolved": "45%"}, "Tauc gap": {"bar": "missed, with an error in a change of 23%, against a bar of 9% and 39% for predicting no change", "least_change_taken_as_resolved": "26%"}, "mean bond length": {"bar": "missed, with an error in a change of 2.7% among films, against a bar of 2% and 22% for predicting no change", "least_change_taken_as_resolved": "4%"}, "mean coordination number": {"bar": "missed, with an error in a change of 13% (15% among films), against a bar of 10% and 69% for predicting no change", "least_change_taken_as_resolved": "17%"}}}, "atoms_in_the_cell": {"O": 65, "Si": 29, "Zn": 7}, "density_g_per_cm3": 2.591, "youngs_modulus_gpa": 63.685, "mean_coordination": 3.917, "mean_bond_length_angstrom": 1.685, "formation_energy_ev_per_atom": -2.738, "static_dielectric_constant": 4.704, "refractive_index": 1.513, "tauc_gap_ev": 5.461, "bulk_modulus_gpa": 37.302, "shear_modulus_gpa": 26.198, "electronic_dielectric_constant": 2.26, "hse06_gap_between_levels_at_gamma_ev": 5.434, "failures": [], "structure_from_the_learned_potential": {"cubic_cell_side_angstrom": 11.481, "positions_angstrom": {"O": [[3.047, 10.373, 1.214], [0.529, 4.197, 8.015], [10.949, 7.852, 5.098], [5.497, 5.103, 0.47], [2.087, 6.076, 1.867], [6.607, 2.74, 8.166], [10.423, 8.543, 10.475], [1.105, 6.311, 6.555], [3.716, 6.964, 8.463], [1.65, 8.806, 6.185], [4.022, 9.747, 7.358], [7.684, 5.158, 2.083], [2.398, 1.683, 11.395], [3.834, 2.661, 8.166], [5.394, 9.29, 0.25], [7.473, 10.577, 2.523], [4.024, 3.407, 1.661], [6.982, 1.907, 5.693], [11.133, 1.71, 8.305], [5.851, 7.236, 10.046], [1.867, 6.929, 4.248], [5.149, 3.79, 6.306], [8.886, 9.011, 4.022], [5.085, 0.85, 1.181], [0.844, 6.931, 11.201], [0.478, 3.176, 10.353], [6.245, 7.001, 7.484], [5.996, 9.757, 9.242], [2.234, 0.588, 6.982], [4.517, 1.282, 5.966], [10.118, 4.321, 2.145], [4.4, 0.403, 8.625], [0.908, 11.274, 2.412], [8.412, 6.111, 8.626], [3.171, 7.911, 0.297], [2.791, 1.91, 3.301], [5.03, 2.769, 10.838], [11.191, 2.088, 3.208], [0.678, 4.601, 3.647], [7.639, 5.097, 6.348], [3.238, 4.626, 3.801], [2.652, 9.907, 3.819], [7.75, 4.705, 10.832], [9.443, 10.954, 10.803], [9.694, 3.833, 9.267], [8.547, 7.522, 6.192], [6.875, 0.703, 10.931], [8.916, 4.015, 4.375], [5.211, 2.858, 3.891], [0.386, 0.266, 5.026], [11.254, 6.668, 8.709], [3.515, 9.973, 10.076], [1.219, 8.62, 1.843], [10.219, 5.242, 6.489], [2.862, 4.246, 11.023], [7.846, 8.816, 10.952], [5.251, 4.91, 8.817], [9.02, 2.897, 6.78], [9.926, 5.983, 10.801], [9.219, 6.456, 3.734], [1.018, 3.424, 1.364], [8.134, 0.624, 7.841], [6.925, 2.91, 1.057], [9.928, 11.264, 3.237], [9.56, 9.311, 1.428]], "Si": [[1.779, 7.371, 0.952], [11.48, 5.612, 7.476], [11.476, 3.55, 2.605], [11.161, 3.155, 8.948], [5.219, 6.554, 8.682], [11.005, 7.063, 10.279], [8.941, 10.054, 2.767], [5.508, 2.466, 5.404], [7.746, 6.49, 7.168], [8.972, 5.005, 3.076], [5.248, 3.593, 7.908], [9.354, 9.463, 11.299], [3.667, 1.193, 7.315], [4.507, 10.227, 8.768], [6.057, 1.79, 0.278], [11.343, 0.49, 3.49], [9.371, 7.696, 4.775], [6.347, 8.71, 10.45], [8.992, 4.287, 5.97], [8.93, 5.145, 9.843], [1.973, 5.558, 3.41], [7.016, 4.511, 0.766], [1.655, 3.149, 11.409], [1.911, 9.981, 2.437], [7.711, 1.977, 7.166], [4.317, 4.033, 0.231], [3.751, 3.181, 3.239], [0.986, 7.521, 5.471], [3.742, 9.391, 0.092]], "Zn": [[0.257, 1.088, 6.717], [2.988, 8.162, 7.327], [3.171, 0.995, 1.67], [2.106, 10.647, 5.47], [3.654, 1.6, 9.994], [8.319, 0.314, 9.629], [6.432, 10.871, 1.095]]}}, "structure_relaxed_by_dft": {"cubic_cell_side_angstrom": 11.4, "positions_angstrom": {"O": [[3.006, 10.292, 1.171], [0.515, 4.096, 7.929], [10.904, 7.79, 5.072], [5.402, 5.121, 0.482], [2.136, 6.006, 1.877], [6.575, 2.693, 8.077], [10.404, 8.482, 10.416], [1.145, 6.253, 6.529], [3.653, 6.924, 8.465], [1.646, 8.779, 6.182], [4.111, 9.675, 7.264], [7.601, 5.184, 2.063], [2.335, 1.673, 11.282], [3.799, 2.646, 8.073], [5.377, 9.22, 0.266], [7.402, 10.477, 2.496], [3.931, 3.391, 1.631], [6.962, 1.84, 5.61], [10.999, 1.634, 8.292], [5.826, 7.174, 9.986], [1.924, 6.909, 4.247], [5.132, 3.737, 6.203], [8.857, 9.013, 4.052], [4.992, 0.858, 1.129], [0.845, 6.801, 11.143], [0.378, 3.18, 10.312], [6.159, 6.976, 7.411], [6.039, 9.704, 9.202], [2.209, 0.564, 6.952], [4.49, 1.231, 5.89], [10.051, 4.352, 2.107], [4.411, 0.411, 8.56], [0.898, 11.206, 2.384], [8.327, 6.116, 8.583], [3.166, 7.827, 0.276], [2.741, 1.878, 3.298], [4.975, 2.792, 10.737], [11.106, 2.117, 3.211], [0.674, 4.611, 3.66], [7.579, 5.053, 6.327], [3.246, 4.571, 3.834], [2.653, 9.84, 3.777], [7.632, 4.663, 10.738], [9.375, 10.879, 10.768], [9.57, 3.813, 9.163], [8.493, 7.486, 6.168], [6.827, 0.731, 10.843], [8.834, 4.004, 4.32], [5.198, 2.777, 3.797], [0.375, 0.262, 4.999], [11.173, 6.57, 8.66], [3.539, 9.88, 9.968], [1.203, 8.531, 1.826], [10.161, 5.208, 6.416], [2.793, 4.243, 10.902], [7.84, 8.695, 10.921], [5.222, 4.869, 8.727], [8.984, 2.847, 6.701], [9.819, 5.937, 10.755], [9.146, 6.46, 3.703], [1.025, 3.426, 1.375], [8.089, 0.559, 7.764], [6.83, 2.919, 1.086], [9.835, 11.247, 3.193], [9.54, 9.225, 1.464]], "Si": [[1.788, 7.279, 0.95], [0.021, 5.538, 7.416], [11.393, 3.573, 2.599], [11.028, 3.104, 8.887], [5.165, 6.508, 8.63], [10.931, 6.979, 10.225], [8.883, 10.002, 2.765], [5.492, 2.401, 5.315], [7.666, 6.463, 7.122], [8.895, 5.016, 3.039], [5.221, 3.558, 7.811], [9.328, 9.38, 11.256], [3.651, 1.171, 7.246], [4.559, 10.16, 8.687], [5.991, 1.811, 0.263], [11.259, 0.522, 3.466], [9.322, 7.674, 4.764], [6.346, 8.633, 10.405], [8.931, 4.254, 5.917], [8.826, 5.119, 9.776], [2.003, 5.526, 3.429], [6.918, 4.517, 0.767], [1.598, 3.145, 11.315], [1.89, 9.899, 2.404], [7.681, 1.917, 7.085], [4.236, 4.043, 0.215], [3.717, 3.137, 3.214], [1.018, 7.477, 5.461], [3.729, 9.308, 0.072]], "Zn": [[0.233, 1.037, 6.701], [2.994, 8.141, 7.306], [3.075, 0.981, 1.643], [2.107, 10.59, 5.421], [3.623, 1.589, 9.918], [8.262, 0.294, 9.564], [6.35, 10.828, 1.1]]}}, "run_times": ["melt and quench on the learned potential PET-MAD-S 1.6 (with VASP's single points, to correct its pressure), 6 runs (98 to 101 atoms): 7,512 to 8,126 s each on 4 vCPUs (AMD EPYC).", "r²SCAN+rVV10 relaxation in VASP, 6 runs (98 to 101 atoms): 575 to 4,090 s each on 16 vCPUs (AMD EPYC, Intel Xeon).", "r²SCAN response to a field in VASP, 4 runs (98 to 101 atoms): 1,590 to 2,271 s each on 16 vCPUs (AMD EPYC).", "r²SCAN response to a field in VASP (again, by damped steps, as the Born charges had missed their sum rule), 4 runs (98 to 101 atoms): 1,680 to 2,824 s each on 16 vCPUs (AMD EPYC, Intel Xeon).", "r²SCAN+rVV10 force constants in VASP, 4 runs (98 to 101 atoms): 867 to 1,365 s each on 16 vCPUs (AMD EPYC, Intel Xeon).", "r²SCAN+rVV10 elastic constants in VASP, 6 runs (98 to 101 atoms): 1,898 to 3,241 s each on 16 vCPUs (AMD EPYC, Intel Xeon).", "HSE06 levels in VASP, 4 runs (98 to 101 atoms): 171 to 245 s each on 16 vCPUs (AMD EPYC, Intel Xeon).", "r²SCAN optical spectrum in VASP, 4 runs (98 to 101 atoms): 456 to 879 s each on 16 vCPUs (AMD EPYC, Intel Xeon)."]}